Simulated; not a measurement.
{"formula": "ScCoSi3", "space_group": "Cmmm", "property": "electric field gradients and quadrupole couplings", "method": {"name": "r²SCAN", "program": "dft", "known_error": "In our tests on 74 crystals, 83 quadrupole couplings of various elements lay typically 10% from the measured ones, and within 25% four times in five, though small ones can be far off."}, "notes": ["The gradients are for atoms at rest. Vzz is the tensor's principal value of largest size. A coupling is the size of eQVzz/h, for the isotope's tabulated quadrupole moment Q (Stone, IAEA, INDC(NDS)-0833, 2021). A site's number counts its element's sites in the structure's order.", "The remaining notes are on the crystal's structure and ground state.", "r²SCAN puts the magnetic metals Cr, Fe and Co too low in energy beside many of their compounds, so one that has been made can seem unstable, most of all where that element is among its competing phases."], "caution": "Some of these results are doubtful; see the notes after them.", "structure": {"cell": {"a": 3.82, "b": 20.688, "c": 3.808}, "sites": [["Sc", "4i", 0, 0.1687, 0], ["Co", "4j", 0, 0.3886, 0.5], ["Si", "4i", 0, 0.443, 0], ["Si", "4j", 0, 0.0572, 0.5], ["Si", "4j", 0, 0.2839, 0.5]], "relaxed_in": "r²SCAN", "starting_structure": "a calculated one, made by putting other elements into a structure from the Materials Project or the Crystallography Open Database and relaxing it with the learned potential PET-OMat"}, "values": {"sites": {"Sc": {"Vzz_1e21_V_per_m2": 1.83, "asymmetry": 0.25, "Vzz_axis": "along b", "isotope": "45Sc", "quadrupole_coupling_size_MHz": 9.71, "highest_NQR_line_MHz": 2.07}, "Co": {"Vzz_1e21_V_per_m2": -3.57, "asymmetry": 0.07, "isotope": "59Co", "quadrupole_coupling_size_MHz": 36.3, "highest_NQR_line_MHz": 7.77}, "Si1": {"Vzz_1e21_V_per_m2": 6.25, "asymmetry": 0.15}, "Si2": {"Vzz_1e21_V_per_m2": 6.08, "asymmetry": 0.1}, "Si3": {"Vzz_1e21_V_per_m2": -2.93, "asymmetry": 0.39}}}, "ground_state": {"method": "r²SCAN", "program": "dft", "energy_above_hull_meV_per_atom": 19, "magnetic_order": "none"}, "notes_on_the_results": {"notes": ["At Co, Si1, Si2 and Si3, a coarser mesh of k-points may change the gradient by up to a quarter, or by 0.04 × 10²¹ V/m² where it is small."]}, "run_times": {"this_property": ["r²SCAN single point with electric field gradients, 2 runs (10 atoms): 15 s (1,260 k-points) and 21 s (2,700 k-points) on 16 vCPUs (AMD EPYC)."]}}